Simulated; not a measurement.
{"formula": "Ti2Mn3Fe", "space_group": "P6_3/mmc", "property": "relaxed structure and formation energy", "method": {"name": "r²SCAN", "program": "dft", "known_error": "On magnetic metals in our tests, it missed measured formation enthalpies by 0.08 eV per atom and volumes by 2% on average. Its competing phases and elements may have used any of our builds. Put on one zero, their energies agreed within 0.13 meV per atom in nine of ten, but about one magnetic run in fifty ended in another state."}, "notes": ["A learned potential took the relaxation's first steps, and DFT finished it. No distortion of lower symmetry was looked for, except any that an order of spins or orbitals brings, so the crystal may be unstable against one.", "In our tests the cohesive energies of 22 transition metals missed by 0.4 eV per atom on average, and a compound carries its elements' errors in proportion.", "The states at the Fermi level are averaged over about 0.1 eV.", "The formation energy is relative to ω-Ti (lower in r²SCAN than its usual form), antiferromagnetic δ-Mn (lower in r²SCAN than its usual form) and ferromagnetic bcc Fe.", "Our list of phases has no other structure of this formula, so none was compared.", "r²SCAN puts the magnetic metals Cr, Fe and Co too low in energy beside many of their compounds, so one that has been made can seem unstable, most of all where that element is among its competing phases. In our tests, the formation energies of CoSb, Co₂P, Zr₂Co, HfCo₂, FeGe, FeSi and Cr₃Si lay about 0.1 to 0.2 eV per atom above measured ones, but those of Pt's alloys with Cr or Fe (CrPt₃, FePt, FePt₃ and Fe₃Pt) lay about as far below.", "r²SCAN can give a metal moments that are too large, or that the real one lacks, and can choose the wrong order."], "caution": "Some of these results are doubtful; see the notes after them.", "values": {"formation_energy_eV_per_atom": -0.096, "energy_above_hull_meV_per_atom": 59, "cohesive_energy_eV_per_atom": 4.05, "band_gap_eV": 0.0, "states_at_fermi_level_per_eV_per_atom": 0.7, "unenhanced_sommerfeld_coefficient_mJ_per_K2_per_mol_of_atoms": 1.65, "density_g_per_cm3": 6.65, "volume_Å3_per_atom": 13.17, "magnetic_order": "antiferromagnetic", "kind_of_order_is_decided_in_this_method": true, "net_moment_μB_per_formula_unit": 0.0, "dimensions_of_bonding": 3, "is_polar": false, "nearest_neighbours_Å": {"Mn–Mn": 2.36, "Mn–Fe": 2.42, "Ti–Mn": 2.81}, "neighbours": {"Ti": "9 Mn (6 at 2.81 and 3 at 2.82 Å), 3 Fe at 2.84 Å and 4 Ti (1 at 2.88 and 3 at 2.97 Å)", "Mn": "4 Mn (2 at 2.36 and 2 at 2.47 Å), 2 Fe at 2.42 Å and 6 Ti (4 at 2.81 and 2 at 2.82 Å) [icosahedron]", "Fe": "6 Mn at 2.42 Å and 6 Ti at 2.84 Å [icosahedron]"}, "shortest_distances_of_other_pairs_Å": {"Fe–Fe": 3.91}, "lowest_mixture_of_other_formulas": [{"formula": "TiMn2", "space_group": "P6_3/mmc", "share_of_atoms": 0.75, "formation_energy_eV_per_atom": -0.134, "structure_is_from": "the Materials Project"}, {"formula": "TiFe2", "space_group": "Fd-3m", "share_of_atoms": 0.25, "formation_energy_eV_per_atom": -0.218, "structure_is_by_analogy": true}], "energy_above_that_mixture_meV_per_atom": 59}, "structure": {"cell": {"a": 4.832, "c": 7.82}, "sites": [["Ti", "4f", "1/3", "2/3", 0.0657], ["Mn", "6h", 0.8297, 0.6594, 0.25], ["Fe", "2a", 0, 0, 0]], "relaxed_in": "r²SCAN", "before_relaxation": {"source": "a calculated one from the Open Quantum Materials Database", "space_group": "P6_3/mmc", "cell": {"a": 4.651, "c": 7.874}, "sites": [["Ti", "4f", "1/3", "2/3", 0.0642], ["Mn", "6h", 0.8277, 0.6554, 0.25], ["Fe", "2a", 0, 0, 0]]}}, "notes_on_the_results": {"notes": ["The hull is built from a list of measured and predicted phases of these elements, in the same method. Most of those were relaxed by a learned potential and then loosely by DFT, which in a few left the potential's cell as it was. Where a further search of such a phase's structure and magnetic order ended lower and lowers the hull, that result counts.", "The TiFe₂ in the mixture lies 7 meV per atom below a measured form, which is in space group P6_3/mmc (COD 1539904).", "The relaxed crystal is itself among the listed phases, one from OQMD.", "A non-collinear magnetic order, of which none was calculated, is likely to be lower.", "In its magnetic order, a distortion strains the crystal by up to 0.9% and shifts atoms by up to 0.05 Å, which is averaged out in the structure that is given."]}, "run_times": {"relaxation_and_ground_state": ["The learned potential PET-OMat, first guess at the structure, which DFT may not use (12 atoms): 13 s on 4 vCPUs (AMD EPYC).", "r²SCAN single point, 4 runs (12 atoms, spin-polarised): from 29 s (75 k-points) to 75 s (320 k-points, light settings) on 4 vCPUs (Intel Xeon), summing to 3.5 min.", "r²SCAN relaxation, 8 runs (spin-polarised): from 23 s (12 atoms, 256 k-points, 4 steps) to 76 s (12 atoms, 320 k-points, 9 steps) on 16 vCPUs (Intel Xeon), summing to 6.4 min.", "r²SCAN single point, 40 runs (12 atoms, 245 k-points, light settings): from 10 s to 2.4 min (spin-polarised) on 4 vCPUs (Intel Xeon), summing to 25 min.", "r²SCAN single point, 25 runs (spin-polarised): from 8 s (12 atoms, 245 k-points, light settings) to 88 s (24 atoms, 300 k-points) on 16 vCPUs (Intel Xeon), summing to 13 min.", "r²SCAN single point with band energies (24 atoms, 300 k-points, bands at 145 k-points, spin-polarised): 1.7 min on 16 vCPUs (Intel Xeon).", "Together these used 7.4 vCPU-hours."]}}